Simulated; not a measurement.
{"formula": "CaMg(AsO4)F", "space_group": "C2/c", "property": "point defect", "of": {"defect": "O on F's site"}, "method": {"name": "HSE06 supercell at one k-point, with the atoms held where r²SCAN left them after a search in PBEsol, and corrected for its size", "program": "VASP 6.6.1, with our DFT code for the band gap and the permittivities, and pydefect 0.10.1 for the correction", "known_error": "This sort of defect wasn't checked systematically, but donors' levels deeper than 0.1 eV were 0.3 eV from measured ones on average, and anion vacancies' 0.5 eV."}, "notes": ["Each charge's spin was chosen in PBEsol, at a k-point that splits degenerate levels, so a higher one may be the true one. Only the nearest neighbours are listed, so longer bonds may be left out.", "The remaining notes are on the crystal's structure and ground state.", "The gap in r²SCAN is typically 20 to 30% too narrow, by our tests."], "caution": "Some of these results are doubtful; see the notes after them.", "structure": {"cell": {"a": 6.698, "b": 8.944, "c": 7.066, "beta": 113.42}, "sites": [["Ca", "4e", 0, 0.3322, 0.25], ["Mg", "4a", 0, 0, 0], ["As", "4e", 0, 0.6787, 0.25], ["O", "8f", 0.1133, 0.2151, 0.6203], ["O", "8f", 0.179, 0.438, 0.9231], ["F", "4e", 0, 0.0818, 0.25]], "relaxed_in": "r²SCAN", "starting_structure": "a measured one from the Crystallography Open Database"}, "values": {"host_band_gap_eV": 6.32, "stable_charges": null, "transition_levels": [{"charges": "+3/+2", "above_valence_band_eV": 0.23, "below_conduction_band_eV": 6.09}, {"charges": "+2/0", "above_valence_band_eV": null, "below_conduction_band_eV": null}, {"charges": "0/-1", "above_valence_band_eV": 3.27, "below_conduction_band_eV": 3.05}]}, "ground_state": {"method": "r²SCAN", "program": "our DFT code", "energy_above_hull_meV_per_atom": 0, "magnetic_order": "none"}, "notes_on_the_results": {"notes": ["Charges from +3 to −1 were calculated, in a supercell of 80 atoms whose images lie 10.0 Å apart. There, at one mean-value k-point, away from Γ, VASP relaxed about 24 defect structures with PBEsol, and then, with r²SCAN, the best at each charge that the defect held. A relaxation stops, often at its first step in the second functional, once it is predicted to gain under 4 meV more in the first or 8 meV in the second, and that gain is counted. One that runs out of steps may have up to 50 meV left. The size correction (after Kumagai and Oba) uses a static permittivity of 7.9 to 15.1 by axis.", "VASP then ran HSE06 on five of the defect's structures and on the perfect cell, with the atoms held. Those are the states that were stable in r²SCAN or might become so, and the hybrid hasn't tested any other charge. The valence-band top is the perfect cell's highest level, moved by r²SCAN's step from its k-point to the true top, and the gap of 6.3 eV is HSE06's by our DFT code.", "At a charge of +1 it was run only without spin, between two states that have spin. So a lower state there may have been missed, and the level that skips it isn't settled.", "As the Fermi level rises through the gap, the defect's charge seems to go from +3 to +2, then 0, then −1. (+3/+2) lies 0.23 eV above the valence-band top and 6.09 eV below the conduction-band bottom. (+2/0) isn't settled, and came out 1.44 eV above the valence-band top and 4.87 eV below the conduction-band bottom. It takes more than one electron at once, but there the charge +1 lies 0.09 eV higher, so near that a negative U isn't shown. (0/−1) lies 3.27 eV above the valence-band top and 3.05 eV below the conduction-band bottom.", "At a charge of −1, it has 2 Mg at 1.85 Å and 1 Ca at 2.08 Å, where F had 2 Mg at 1.91 Å and 1 Ca at 2.24 Å. At a charge of 0, with one unpaired electron and 90% of the atoms' spin on one O, it has 2 Mg at 1.95 Å and 1 Ca at 2.29 Å, where F had 2 Mg at 1.91 Å and 1 Ca at 2.24 Å. At a charge of +2, with one unpaired electron and 97% of the atoms' spin on two O, it has 1 O at 1.35 Å and 2 Mg at 1.99 to 2.04 Å, where F had 2 Mg at 1.91 Å and 1 Ca at 2.24 Å (of which 1 Ca is now 2.66 Å away), and lies 0.6 Å off the site, and one O atom has moved 1.0 Å towards the defect's site. At a charge of +3, with two unpaired electrons and 89% of the atoms' spin on two O, it has 1 O at 1.26 Å, where F had 2 Mg at 1.91 Å and 1 Ca at 2.24 Å (of which 1 Ca is now 3.07 Å away and 2 Mg are now 2.19 to 2.36 Å away), and lies 1.1 Å off the site, and one As atom has moved 0.9 Å away from the defect's site.", "At a charge of +3, HSE06 leaves a force of 2.7 eV/Å, net of any in the perfect cell, on an atom, so that state might gain up to some tenths of an eV by relaxing.", "Where this defect's charge is +3 or +2, an atom has left its site, or a carrier lies some way off, so the defect has no clear centre. The size correction's point charge is then put at whichever of several places, among the defect's parts, makes the correction largest. One point charge describes so extended a defect only roughly, so those energies and their levels are less sure.", "At a charge of +3 at least one starting structure didn't settle, or rearranged the whole cell, and is left out. That near the valence-band top, and at so high a charge, (+3/+2) may not lie in the gap at all, given the error of the correction for the cell's size.", "In the study in r²SCAN, the last hole at a charge of +3 is bound hardly more deeply, if at all, than one that traps itself in the perfect crystal, which gains 1.13 eV with its self-interaction avoided. So it may belong or pass to the host, and that charge may not be stable. HSE06 often makes so wide a gap too narrow, by a few tenths of an eV or, in the widest, by over 2 eV, so levels may lie further from one edge or both than is given, and one just inside the true gap may be missed.", "At positive charges the search also started with this O bonded to a neighbouring atom. Where that left a charge with several likely forms, r²SCAN relaxed each, and chose among them. A lower form that none of the starts leads to isn't ruled out."]}, "run_times": {"this_property": ["Our DFT code, r²SCAN single point (16 atoms, 48 k-points): 9 s on 4 vCPUs (AMD EPYC).", "Our DFT code, HSE06 single point (16 atoms, 30 k-points): 32 s on 16 vCPUs (AMD EPYC).", "Our DFT code, r²SCAN single point with band energies (16 atoms, 120 k-points, bands at 4 k-points): 16 s on 4 vCPUs (AMD EPYC).", "Our DFT code, r²SCAN DFPT Γ-point phonons, permittivity and Born charges with their ground state (16 atoms, 48 k-points, further k-points of its own for the field's response): 23 s on 16 vCPUs (AMD EPYC).", "pydefect, finite-size charge corrections, 30 runs: 2 to 5 s each on 4 vCPUs, summing to 92 s.", "Its runs, timed or not, include those on the perfect crystal, and the semilocal search for the defect's structures."]}}